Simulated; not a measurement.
{"reaction": "InBr → In + Br", "what": "Loss of Br from indium monobromide as a radical, in the gas", "about": "Each species is calculated as one uncharged molecule in vacuum, in its lowest form found, whatever its form in a real solid, liquid or vapour. Molecules are chosen to fill series, and some have never been made.", "series": ["Loss of Br from MBr as a radical, in the gas", "Loss of X from InX as a radical, in the gas", "Loss of Br from InBrₙ as a radical, in the gas"], "method": {"program": "The DFT code, in Gaussian basis sets, with all electrons and scalar relativity (X2C).", "structures": "Shapes, conformers and spins were searched with the learned potential OrbMol-v2. The lowest few of each spin were then relaxed in PBE0-D3(BJ), which also gave the harmonic vibrations. That used x2c-TZVPPall on C and H, and the energies' basis on other atoms.", "energies": "Single points on those structures, each with a search for lower electronic states, in x2c-TZVPPall (quadruple zeta from K on) with added diffuse functions, and with no counterpoise correction. Open shells are unrestricted, and so is a singlet where that lowers it. Each species has the spin that is lowest in ωB97M-V, which is the main method. ωB97M(2) is a double hybrid.", "CCSD(T)": "On restricted Hartree–Fock orbitals, in x2c-TZVPPall, plus MP2's change on going to x2c-QZVPPall with added diffuse functions. Hf to Hg instead have cc-pwCVTZ-PP and cc-pwCVQZ-PP, with core potentials. The valence is correlated, with any shells just under it, and the rest is frozen. It isn't extrapolated to a complete basis.", "thermal_terms": "An ideal gas at 1 bar, of rigid rotors with PBE0-D3(BJ)'s unscaled harmonic vibrations. The entropy of modes under about 100 cm⁻¹ is damped by Grimme's formula. Only one conformer counts, so entropies and free energies of floppy molecules are rough. All the methods share these terms, and the spin–orbit shift.", "charges_and_bond_orders": "Intrinsic charges and spin populations come from the DFT code's own form of intrinsic atomic orbitals, and bond orders are Wiberg–Mayer indices in similar orbitals.", "spin_orbit_coupling": "Only degenerate radicals' first-order lowering is counted, from their PBE0 orbitals, or for a free atom from the DFT code's built-in PBE atom."}, "check_against_measurements": "This reaction counts as unchecked, as the check had too few cases like it. On 36 measured main-group bond enthalpies (nearly all to H, halogens or alkyls, and none of them to Ga or In), ωB97M-V is off by a mean of 10 kJ/mol (3.1%), and passes the marks that were set beforehand.", "check_of_the_search": "Of 139 random reactions that were searched again, with 2.5 times the effort and other random starts, 0 of 263 species and 2 of 32 saddles came out over 4 kJ/mol lower. The largest fall in a barrier was 41 kJ/mol (13%). The reaction enthalpies moved by a mean of 0.1 kJ/mol (0.04%). That leaves out 1 whose repeat hadn't ended.", "doubts": ["In has a degenerate ground state, whose spin–orbit lowering (about 19 kJ/mol to first order) is treated only roughly, and may be missed in part or wholly. Every method shares that error."], "products_less_reactants": {"enthalpy_at_298_K_kJ_per_mol": {"ωB97M-V": 363.7, "PBE0-D3(BJ)": 373.0, "r²SCAN-D4": 379.5, "ωB97M(2)": 373.7, "CCSD(T)": 370.6}, "agreement": "The 5 values agree on its sign. They span 16 kJ/mol, or 4% of ωB97M-V's.", "its_parts_kJ_per_mol": {"ωB97M-V electronic energy": 397.0, "spin–orbit shift": -34.3, "PBE0-D3(BJ) zero-point energy": -1.3, "heating to 298 K": 2.3}, "PBE0-D3(BJ)_entropy_at_298_K_J_per_mol_K": 89, "ωB97M-V_Gibbs_energy_at_1_bar_kJ_per_mol": {"298 K": 337, "500 K": 319, "700 K": 300}, "D3(BJ)_dispersion's_part_of_PBE0's_value_kJ_per_mol": 4.0}, "the_broken_bond_in_PBE0-D3(BJ)": {"ligand": "Br", "distances_Å": {"In–Br": 2.56}, "bond_order": 1.03, "relaxed_force_constant_N_per_m": 131, "ligand's_intrinsic_charge_e": -0.4, "ligand's_Bader_charge_e": -0.64, "electronic_energy_to_part_the_unrelaxed_fragments_kJ_per_mol": 405, "their_relaxation_afterwards_kJ_per_mol": {"the rest": 0, "the ligand": 0}}, "ceilings_on_the_rate": {"method": "A rough ceiling, as no path was searched: the equilibrium constant, times the rate at which the two products would rejoin if every collision of hard spheres 5 Å across did so, and at most kT/h. A barrier to rejoining, a change of spin or the need to line up makes the real rate lower, perhaps by powers of ten. It's the forward rate alone, in the high-pressure limit, so a small molecule at a reactor's pressure can be far slower, and a surface far faster. The rates aren't checked against measurements, and an error of 10 kJ/mol changes one 8-fold at 300 °C. The methods share their entropies, whose error can be tenfold too, and isn't in the spread.", "200 °C": {"log10_of_the_rate_per_s": {"ωB97M-V": -25.7, "PBE0-D3(BJ)": -26.8, "r²SCAN-D4": -27.5, "ωB97M(2)": -26.8, "CCSD(T)": -26.5}, "spread_across_methods_in_powers_of_ten": 1.7, "in_ωB97M-V": {"set_by": "the products' parting", "ΔH_kJ_per_mol": 365, "log10_of_the_prefactor_of_exp(−ΔH/RT)_per_s": 14.5}}, "300 °C": {"log10_of_the_rate_per_s": {"ωB97M-V": -18.7, "PBE0-D3(BJ)": -19.6, "r²SCAN-D4": -20.2, "ωB97M(2)": -19.7, "CCSD(T)": -19.4}, "spread_across_methods_in_powers_of_ten": 1.4, "in_ωB97M-V": {"set_by": "the products' parting", "ΔH_kJ_per_mol": 365, "log10_of_the_prefactor_of_exp(−ΔH/RT)_per_s": 14.5}}, "400 °C": {"log10_of_the_rate_per_s": {"ωB97M-V": -13.8, "PBE0-D3(BJ)": -14.6, "r²SCAN-D4": -15.1, "ωB97M(2)": -14.6, "CCSD(T)": -14.4}, "spread_across_methods_in_powers_of_ten": 1.2, "in_ωB97M-V": {"set_by": "the products' parting", "ΔH_kJ_per_mol": 366, "log10_of_the_prefactor_of_exp(−ΔH/RT)_per_s": 14.6}}}, "species": [{"species": "InBr", "name": "indium monobromide", "formula": "BrIn", "spin": "singlet", "spins_tried": ["singlet", "triplet"], "starts_relaxed": {"by the learned potential": 14, "by DFT, until clearly higher": 2}, "in_PBE0-D3(BJ)": {"bonds_to_the_centre": [{"ligand": "Br", "count": 1, "distances_Å": {"In–Br": 2.56}, "bond_order": 1.03, "relaxed_force_constant_N_per_m": 131, "ligand's_intrinsic_charge_e": -0.4}], "centre's_charge_e": {"intrinsic": 0.4, "Bader": 0.64}, "dipole_moment_D": 3.5, "highest_filled_level_eV": -7.09, "orbital_gap_eV": 5.2, "zero_point_energy_kJ_per_mol": 1.3, "entropy_at_298_K_J_per_mol_K": 260, "strongest_harmonic_infrared_bands_[cm⁻¹,km/mol]": [[217, 45]], "atoms_Å": "In 0.000 0.000 0.000; Br -0.626 -2.160 1.223"}}, {"species": "In", "name": "indium atom", "formula": "In", "spin": "doublet", "⟨S²⟩_in_ωB97M-V": 0.753, "spins_tried": ["doublet", "quartet"], "in_PBE0-D3(BJ)": {"centre's_intrinsic_spin_population": 1.0, "dipole_moment_D": 0.0, "highest_filled_level_eV": -3.6, "orbital_gap_eV": 1.68, "zero_point_energy_kJ_per_mol": 0.0, "entropy_at_298_K_J_per_mol_K": 174, "atoms_Å": "In 0.000 0.000 0.000"}}, {"species": "Br", "name": "bromine atom", "formula": "Br", "smiles": "[Br]", "spin": "doublet", "⟨S²⟩_in_ωB97M-V": 0.752}], "run_times": ["search over shapes, conformers and spins, with the learned potential OrbMol-v2 (2 atoms): 18 s on 4 vCPUs (AMD EPYC).", "PBE0-D3(BJ) relaxations and vibrations, in the DFT code, 3 runs (1 to 2 atoms): 7 to 73 s each on 4 vCPUs (AMD EPYC, Intel Xeon).", "single points in four functionals, with PBE0's charges and bond orders, in the DFT code, 3 runs (1 to 2 atoms): 12 to 30 s each on 4 vCPUs (AMD EPYC, Intel Xeon).", "PBE0 single points without and with spin–orbit coupling, in the DFT code, 3 runs (1 to 2 atoms): 3 to 10 s each on 4 vCPUs (AMD EPYC).", "CCSD(T) in a triple-zeta basis, and MP2 in a quadruple-zeta one, in the DFT code, 3 runs (1 to 2 atoms): 4 to 14 s each on 4 vCPUs (AMD EPYC).", "PBE0-D3(BJ) single points of the two unrelaxed fragments, in the DFT code (1 atoms): 8 s on 4 vCPUs (AMD EPYC)."]}